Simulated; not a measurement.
{"formula": "CdZnTe2", "space_group": "I-42d", "property": "point defect", "of": {"defect": "Te vacancy"}, "method": {"name": "DD-RSH-CAM supercell at one k-point, with the atoms held where r²SCAN+rVV10 left them after a search in PBEsol, and corrected for its size", "program": "VASP 6.6.1, with our DFT code for the band gap and the permittivities, and pydefect 0.10.1 for the correction", "known_error": "Seven anion vacancies' levels were 0.2 eV from measured ones on average."}, "notes": ["Charges from +2 to −4 were calculated, in a supercell of 48 atoms whose images lie 11.8 Å apart. There, at one mean-value k-point, away from Γ, VASP relaxed 20 defect structures with PBEsol, and then, with r²SCAN+rVV10, the best at each charge that the defect held. A relaxation stops, often at its first step in the second functional, once it is predicted to gain under 4 meV more in the first or 8 meV in the second, and that gain is counted. One that runs out of steps may have up to 50 meV left. The size correction (after Kumagai and Oba) uses a static permittivity of 10.4 to 10.6 by axis.", "VASP then ran DD-RSH-CAM on seven of the defect's structures and on the perfect cell, with the atoms held. Those are the states that were stable in r²SCAN or might become so, and the hybrid hasn't tested any other charge. The valence-band top is the perfect cell's highest level, moved by r²SCAN's step from its k-point to the true top, and the gap of 2.3 eV is DD-RSH-CAM's by our DFT code. These values leave out spin–orbit coupling, which narrows the ground state's gap by 0.26 eV. DD-RSH-CAM's share of exact exchange falls from 100% at short range to 13% at long range, which is the inverse of the crystal's electronic permittivity, and is half way between at 0.4 Å.", "Only the nearest neighbours are listed, so longer bonds may be left out.", "The remaining notes are on the crystal's structure and ground state.", "Only estimates put some other structures of this formula higher, so one may still be lower. They rest partly on a stored DFT result in VASP's r²SCAN+rVV10, shifted by a fit to the scale of our DFT code's r²SCAN+rVV10, and partly on a structure that a learned potential relaxed, and DFT didn't.", "The gap in r²SCAN+rVV10 is typically 20 to 30% too narrow, by our tests.", "With spin–orbit coupling a gap in r²SCAN+rVV10 is usually too narrow, so it needn't be nearer the real one than the gap without."], "values": {"host_band_gap_eV": 2.3, "stable_charges": [2, 0, -2], "transition_levels": [{"charges": "+2/0", "above_valence_band_eV": 0.96, "below_conduction_band_eV": 1.35}, {"charges": "0/-2", "above_valence_band_eV": 1.95, "below_conduction_band_eV": 0.36}]}, "structure": {"cell": {"a": 6.321, "c": 12.476}, "sites": [["Cd", "4a", 0, 0, 0], ["Zn", "4b", 0, 0, 0.5], ["Te", "8d", 0.2745, 0.25, 0.125]], "relaxed_in": "r²SCAN+rVV10", "starting_structure": "a calculated one from the Materials Project"}, "ground_state": {"method": "r²SCAN+rVV10", "program": "our DFT code", "energy_above_hull_meV_per_atom": 4, "magnetic_order": "none"}, "notes_on_the_results": {"notes": ["As the Fermi level rises through the gap, the defect's charge goes from +2 to 0, then −2. (+2/0) lies 0.96 eV above the valence-band top and 1.35 eV below the conduction-band bottom. It takes more than one electron at once (negative U), and there the charge +1 lies 0.41 eV higher. (0/−2) lies 1.95 eV above the valence-band top and 0.36 eV below the conduction-band bottom. It takes more than one electron at once (negative U), and there the charge −1 lies 0.22 eV higher.", "Counting from the valence-band top, the study from r²SCAN+rVV10's energies, in HSE06's gap of 1.9 eV, has (+2/0) at 0.67 eV; (0/−2) at 1.61 eV. That puts (+2/0) 1.21 eV and (0/−2) 0.27 eV below HSE06's conduction-band bottom.", "At a charge of +2, its 2 nearest Zn (at first 2.64 Å away) move about 0.65 Å outwards, and its 2 nearest Cd (at first 2.82 Å away) move about 0.6 Å outwards. At a charge of 0, its 2 nearest Zn (at first 2.64 Å away) move about 0.55 Å outwards, and its 2 nearest Cd (at first 2.82 Å away) move about 0.85 Å inwards. At a charge of −2, one Zn atom nearby moves 1.5 Å, and then has 1 Zn at 2.43 Å and 2 Te at 2.80 Å."]}, "run_times": {"this_property": ["Our DFT code, r²SCAN DFPT permittivity and Born charges with their ground state (8 atoms, 5×5×5 k-mesh, 7×7×7 k-mesh for the density and further k-points of its own for the field's response): 55 s on 16 vCPUs (AMD EPYC).", "Our DFT code, RPA@r²SCAN dielectric matrix at one q-point with its ground state (8 atoms, 4 k-points, 1,040 empty bands, 150 eV screening cutoff): 15 s on 16 vCPUs (AMD EPYC).", "Our DFT code, DD-RSH-CAM single point (8 atoms, 75 k-points): 40 s on 16 vCPUs (AMD EPYC).", "Our DFT code, r²SCAN single point, 2 runs (8 atoms): 7 s (36 k-points) and 10 s (147 k-points) on 4 vCPUs (AMD EPYC).", "Our DFT code, r²SCAN single point with band energies, 3 runs (8 atoms): from 8 s (36 k-points, bands at 3 k-points) to 14 s (36 k-points, bands at 39 k-points) on 4 vCPUs, summing to 34 s.", "Our DFT code, HSE06 single point (8 atoms, 75 k-points): 38 s on 16 vCPUs (AMD EPYC).", "Our DFT code, r²SCAN DFPT Γ-point phonons, permittivity and Born charges with their ground state (8 atoms, 5×5×5 k-mesh, 7×7×7 k-mesh for the density and further k-points of its own for the field's response): 1.8 min on 16 vCPUs (AMD EPYC).", "pydefect, finite-size charge corrections, 32 runs: 2 to 3 s each on 4 vCPUs, summing to 77 s.", "Its runs, timed or not, include those on the perfect crystal, and the semilocal search for the defect's structures."]}}